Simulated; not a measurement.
{"formula": "Y2NiC4", "space_group": "Ibam", "property": "relaxed structure and formation energy", "method": {"name": "r²SCAN", "program": "dft", "known_error": "On alloys and other crystals with few anions or none in our tests, it missed measured formation enthalpies by 0.05 eV per atom and volumes by 1.5% on average. Its competing phases and elements may have used any of our builds. Put on one zero, their energies agreed within 0.13 meV per atom in nine of ten, but about one magnetic run in fifty ended in another state."}, "notes": ["A learned potential took the relaxation's first steps, and DFT finished it. No distortion of lower symmetry was looked for, except any that an order of spins or orbitals brings, so the crystal may be unstable against one.", "The hull is built from a list of measured and predicted phases of these elements, in the same method. Most of those were relaxed by a learned potential and then loosely by DFT, which in a few left the potential's cell as it was.", "In our tests the cohesive energies of 22 transition metals missed by 0.4 eV per atom on average, and a compound carries its elements' errors in proportion.", "The states at the Fermi level are averaged over about 0.1 eV.", "A label such as C1 counts that element's sites, in the structure's order.", "The formation energy is relative to hcp Y (ferromagnetic in r²SCAN, unlike the real metal; the moments lower that metal by about 40 meV per Y atom), ferromagnetic fcc Ni and graphite.", "Our list of phases has no other structure of this formula, so none was compared."], "structure": {"cell": {"a": 7.403, "b": 9.715, "c": 5.053}, "sites": [["Y", "8j", 0.166, 0.3571, 0], ["Ni", "4a", 0, 0, 0.25], ["C", "8j", 0.1558, 0.6264, 0], ["C", "8j", 0.1722, 0.0845, 0]], "relaxed_in": "r²SCAN", "before_relaxation": {"source": "a calculated one from the Open Quantum Materials Database", "space_group": "Ibam", "cell": {"a": 7.466, "b": 9.688, "c": 5.069}, "sites": [["Y", "8j", 0.1642, 0.3562, 0], ["Ni", "4a", 0, 0, 0.25], ["C", "8j", 0.1553, 0.6264, 0], ["C", "8j", 0.1734, 0.084, 0]]}}, "values": {"formation_energy_eV_per_atom": -0.374, "energy_above_hull_meV_per_atom": 53, "cohesive_energy_eV_per_atom": 6.57, "band_gap_eV": 0.0, "states_at_fermi_level_per_eV_per_atom": 0.2, "unenhanced_sommerfeld_coefficient_mJ_per_K2_per_mol_of_atoms": 0.47, "density_g_per_cm3": 5.2, "volume_Å3_per_atom": 12.98, "magnetic_order": "none", "dimensions_of_bonding": 3, "is_polar": false, "nearest_neighbours_Å": {"C–C": 1.34, "Ni–C": 1.97, "Y–C": 2.39}, "neighbours": {"Y": "9 C at 2.39 to 2.85 Å, 2 Ni at 3.10 Å and 4 Y (2 at 3.50 and 2 at 3.53 Å)", "Ni": "4 C at 1.97 Å, 2 Ni at 2.53 Å and 4 Y at 3.10 Å", "C1": "1 C at 1.34 Å and 5 Y at 2.39 to 2.62 Å", "C2": "1 C at 1.34 Å, 2 Ni at 1.97 Å and 4 Y (1 at 2.51, 1 at 2.65 and 2 at 2.85 Å)"}, "lowest_mixture_of_other_formulas": [{"formula": "YNiC2", "space_group": "Amm2", "share_of_atoms": 0.571, "formation_energy_eV_per_atom": -0.437, "structure_is_from": "the Materials Project"}, {"formula": "Y4C7", "space_group": "P2_1/c", "share_of_atoms": 0.393, "formation_energy_eV_per_atom": -0.451, "structure_is_from": "the Materials Project"}, {"formula": "C", "share_of_atoms": 0.036}], "energy_above_that_mixture_meV_per_atom": 53}, "notes_on_the_results": {"notes": ["Through its 9 C, Y shares faces with 4 Y, edges with 7 Y and 2 Ni, and corners with 2 Y and 4 Ni. Through its 4 C, Ni shares edges with 4 Y and 2 Ni, and corners with 8 Y.", "The relaxed crystal is itself among the listed phases, one built by analogy with a form of Y₂FeC₄.", "No lower state came from starting with parallel or opposed spins.", "Its electrons could fill whole bands, but these overlap the next by at least 0.83 eV."]}, "run_times": {"relaxation_and_ground_state": ["The learned potential PET-OMat, first guess at the structure, which DFT may not use (14 atoms): 10 s on 4 vCPUs (AMD EPYC).", "r²SCAN single point, 7 runs (14 atoms): from 9 s (45 k-points, spin-polarised) to 23 s (192 k-points, spin-polarised, light settings) on 4 vCPUs (AMD EPYC), summing to 1.8 min.", "r²SCAN single point, 5 runs: from 11 s (14 atoms, 576 k-points) to 22 s (28 atoms, 96 k-points, spin-polarised, light settings) on 16 vCPUs (AMD EPYC), summing to 77 s.", "r²SCAN relaxation (14 atoms, 256 k-points, 5 steps): 10 s on 16 vCPUs (AMD EPYC).", "r²SCAN single point with band energies (14 atoms, 256 k-points, bands at 228 k-points): 11 s on 16 vCPUs (AMD EPYC).", "Together these used 34 vCPU-minutes."]}}